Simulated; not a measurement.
{"subject": "a clean grain boundary", "material": "Nb (bcc)", "boundary": "Σ3 (110) twist boundary", "method": "Plane-wave PAW DFT in our DFT code, at 0 K, without vibrations or spin–orbit coupling. The cell is a periodic bicrystal of 33 atoms, with two equivalent boundaries about 13 Å apart. r²SCAN relaxed its atoms (to 0.01 eV/Å, from a shaken start in place of the program's test for saddles) and its third vector, with the other two held at r²SCAN's bulk lattice. The boundary's energy is the bicrystal's excess over the perfect crystal, on the same k-points in the plane. The work of separation is the energy to part one boundary into two faces in the same repeat, so it has no plastic work and no larger reconstruction. The faces are as the cut leaves them, and may keep part of the boundary. r²SCAN relaxed the faces on a coarser mesh, and their energy is on the bicrystal's. The values in PBEsol and RPBE are single points on r²SCAN's structures, scaled evenly to each method's own bulk volume. The bicrystal's mesh has 144 k-points, a Gaussian smearing of 0.15 eV is extrapolated to none, and the smooth cutoff's middle is 450 eV in r²SCAN, 450 eV in PBEsol and 450 eV in RPBE. The search for lower electronic states was on for these energies.", "search": "Potentials only proposed the structures. 2,300 trials, many with annealing, varied the grains' slide and the boundary's number of atoms, in repeats of up to 3 coincidence cells. Most ran on the learned potential NEP89, and the learned potential PET-MAD ranked the best. The first two searches, which were independent, ended on the same energy. r²SCAN relaxed 2 candidates, and this is the lowest that ended soundly, or the simplest within 0.003 J/m² plus 0.7% of it. The cut is the weakest that the potential found among 15 flat and wavy ones.", "lab_check": "This sort missed its lab check, of clean boundaries in metals. The median of three of our higher-energy boundaries stood for a polycrystal. The energies were measured hot, and ours are at 0 K. Works of separation are unchecked.", "our_tests": "These are of samples from all our crystals. Of 62 boundaries searched again, about three times as long and from other seeds, 4 fell by 3 to 5% in energy and no other by over 1%. In 30, grains 1.7 times as thick changed the energy by 1.3% on average (at most 6.5%), and the excess volume by 0.03 Å (10% of its mean). Relaxing 13 again, with no symmetry and the program's own tolerances and test for saddles, left 12 within 0.5%, while one grain of the other transformed. On six, VASP's r²SCAN was within 3% of our DFT code's in the work of separation, and in the energy within 4%, or 0.003 J/m² for a twin of 0.02.", "geometry": {"disorientation_deg": 60.0, "lower_grain's_directions": {"x": "[1-12]", "y": "[1-1-1]"}, "r²SCAN_lattice_constants_A": [3.303, 3.303, 3.303], "in_series": ["twist on (110), at 70.5° (the twist angle)"]}, "boundary_energy_J_m2": {"r²SCAN": 0.251, "PBEsol": 0.28, "RPBE": 0.248}, "work_of_separation_J_m2": {"r²SCAN": 4.19, "PBEsol": 4.36, "RPBE": 3.63}, "agreement": "The methods agree on the sign of the boundary's energy, and span 13% of r²SCAN's value. The methods agree on the sign of the work of separation, and span 17% of r²SCAN's value.", "r²SCAN_plain_faces": {"about": "r²SCAN relaxed the perfect crystal's slab, 14 Å thick or more and in its smallest repeat, at the flat cut on this plane that the potential found weakest. Where the grains' planes differ, it's the mean of their two slabs. The work to those faces is the work of that cleaving less the boundary's energy.", "work_of_cleaving_the_perfect_crystal_J_m2": 4.45, "work_of_separation_to_those_faces_J_m2": 4.2}, "r²SCAN_form": {"about": "A bond joins atoms within 3.99 Å. An atom is disturbed if its nearest shells, of twelve or more atoms, lie, as a root mean square, over a tenth of the shortest bond from their places in either grain. A hole's radius is the distance from its middle to the nearest nucleus. Counts are for one boundary.", "excess_volume_A3_per_A2": 0.04, "repeat_in_coincidence_cells": 1, "repeat's_area_A2": 23.1, "the_boundary's_plane_is": "no mirror or glide plane", "disturbed_atoms_per_nm2": 17.3, "net_bonds_missing_per_nm2": 0.0, "bonds_cut_in_separation_per_nm2": 51.8, "shortest_distances_A": {"bicrystal": {"Nb–Nb": 2.81}, "bulk": {"Nb–Nb": 2.86}}, "roomiest_hole's_radius_A": {"bicrystal": 1.94, "bulk": 1.85}}, "r²SCAN_sites": {"about": "The 2 most disturbed of the boundary's unlike sites, and then the bulk's.", "columns": ["element", "height_over_the_boundary_A", "in_each_repeat", "bonds", "shortest_bond_A", "mean_bond_A", "voronoi_volume_A3", "bader_charge_e"], "rows": [["Nb", 1.18, 4, 14, 2.82, 3.07, 18.4, 0.01], ["Nb", 1.25, 2, 14, 2.81, 3.08, 18.0, -0.05], ["Nb", "bulk", null, 14, 2.86, 3.05, 18.0, 0.0]]}, "r²SCAN_structure": {"about": "The relaxed bicrystal, in Cartesian Å. One boundary lies at z = 12.89, and the other at about -1.", "cell": [[8.092, 0.0, 0.0], [0.0, 2.861, 0.0], [4.014, 0.009, 25.771]], "atoms": ["Nb 4.73 0.83 0.01", "Nb 7.43 2.02 0.01", "Nb 2.03 2.86 0.09", "Nb 6.08 2.86 2.36", "Nb 3.37 1.92 2.38", "Nb 0.69 0.93 2.38", "Nb 4.73 0.94 4.69", "Nb 7.41 1.91 4.69", "Nb 2.03 2.86 4.71", "Nb 6.07 2.86 7.02", "Nb 3.36 1.92 7.05", "Nb 8.77 0.95 7.05", "Nb 4.72 0.94 9.35", "Nb 7.40 1.93 9.35", "Nb 2.02 2.86 9.38", "Nb 6.06 0.00 11.65", "Nb 3.37 2.03 11.72", "Nb 8.75 0.84 11.72", "Nb 7.41 2.27 14.07", "Nb 4.70 0.60 14.07", "Nb 10.10 1.43 14.14", "Nb 6.05 1.44 16.42", "Nb 8.76 0.50 16.43", "Nb 3.35 2.37 16.43", "Nb 10.10 1.44 18.75", "Nb 4.71 0.49 18.75", "Nb 7.40 2.38 18.75", "Nb 8.76 0.50 21.08", "Nb 3.35 2.37 21.08", "Nb 6.05 1.43 21.09", "Nb 10.10 1.44 23.36", "Nb 4.70 0.60 23.43", "Nb 7.40 2.27 23.43"]}, "run_times": ["search for the boundary's low forms, on the learned potential NEP89 (in LAMMPS) and the learned potential PET-MAD, 2 runs: 300 to 330 s each on 16 vCPUs (AMD EPYC, Intel Xeon).", "r²SCAN relaxation of the bulk, in our DFT code (1 atoms): 16 s on 16 vCPUs (AMD EPYC).", "r²SCAN relaxation of one form of the boundary, with single points of it and of the perfect crystal, in our DFT code (33 atoms): 1,086 s on 8 vCPUs (Intel Xeon).", "r²SCAN relaxation of one form of the boundary, with single points of it and of the perfect crystal, in our DFT code (39 atoms): 188 s on 16 vCPUs (AMD EPYC).", "r²SCAN single points of the bicrystal and the perfect crystal, in our DFT code (33 atoms): 492 s on 16 vCPUs (Intel Xeon).", "search for the weakest cut, on the learned potential PET-MAD (33 atoms): 38 s on 16 vCPUs (AMD EPYC).", "r²SCAN relaxation and single point of the cleaved cell, in our DFT code (33 atoms): 342 s on 16 vCPUs (AMD EPYC).", "PBEsol relaxation of the bulk, in our DFT code (1 atoms): 12 s on 16 vCPUs (AMD EPYC).", "PBEsol single points of the bicrystal and the perfect crystal, in our DFT code (33 atoms): 333 s on 8 vCPUs (Intel Xeon).", "PBEsol single point of the cleaved cell, in our DFT code (33 atoms): 171 s on 16 vCPUs (Intel Xeon).", "RPBE relaxation of the bulk, in our DFT code (1 atoms): 12 s on 16 vCPUs (AMD EPYC).", "RPBE single points of the bicrystal and the perfect crystal, in our DFT code (33 atoms): 315 s on 8 vCPUs (AMD EPYC).", "RPBE single point of the cleaved cell, in our DFT code (33 atoms): 204 s on 16 vCPUs (AMD EPYC).", "search for the perfect crystal's weakest flat cut, on the learned potential PET-MAD (6 atoms): 20 s on 8 vCPUs (AMD EPYC).", "r²SCAN relaxation and single point of the cleaved cell, in our DFT code (6 atoms): 189 s on 8 vCPUs (Intel Xeon)."]}